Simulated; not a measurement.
{"formula": "PtSn4", "space_group": "Ccce", "property": "lattice thermal conductivity", "of": {"temperature_K": 600}, "method": {"name": "the phonons' Boltzmann equation with three-phonon, four-phonon and isotope scattering but none by electrons, and wave-like tunnelling between branches, on forces from r²SCAN", "program": "The DFT code, phono3py 4.13 and FourPhonon 1.3, with our own scripts for the force constants", "known_error": "In our tests near 300 K, some in PBEsol, crystals that were too anharmonic for this method or had imaginary modes came out at 0.3 to 4 times the measured value."}, "notes": ["In r²SCAN the crystal has no gap, or one of under 0.1 eV. Heat that electrons carry, which is most of a good metal's, is left out, and so is their scattering of phonons. In our test, InAs, InSb and black phosphorus, whose calculated gaps are under 0.1 eV, came within 13% of their measured conductivities. Cu, TiC and θ-TaN came within 15% of the lattice's part in published calculations that have that scattering, but W was 4 times as high. Al was about 2 to 3.5 times as high as published even without it.", "The supercells' electrons are smeared by 0.2 eV, which weakens any anomaly that comes from the Fermi surface.", "Wavevectors q are in the reciprocal axes of the conventional cell.", "The values leave out spin–orbit coupling.", "The remaining notes are on the crystal's structure and ground state.", "r²SCAN puts grey tin, the reference for Sn, about 0.1 eV per atom too far below white tin, the metal (against the real difference in Mehl et al., arXiv:2010.07168). So a metal's formation energy can be about 0.1 eV too high for each Sn atom, as our fit to measured intermetallics also finds, with a wide scatter. That changes its energy above the hull only where elemental Sn is a competing phase."], "caution": "Some of these results are doubtful; see the notes after them.", "structure": {"origin_choice": 2, "cell": {"a": 6.465, "b": 11.516, "c": 6.433}, "sites": [["Pt", "4a", 0, 0.25, 0.25], ["Sn", "16i", 0.1679, 0.1241, 0.5848]], "relaxed_in": "r²SCAN", "starting_structure": "a measured one from the Crystallography Open Database"}, "values": {"conductivity_W_per_m_K": null}, "ground_state": {"method": "r²SCAN", "program": "dft", "energy_above_hull_meV_per_atom": 43, "magnetic_order": "none"}, "notes_on_the_results": {"notes": ["The conductivity isn't settled at 600 K, since in displacements as large as thermal motion's the cubic forces are 32.8% of the harmonic ones, and we trust this perturbation theory only up to 30%. The fitted force constants give no imaginary phonon.", "The solution itself came to 1.35 W/(m K), as a mean over directions. That and the figures below may be far off, and count as no values. In our tests, crystals that were too anharmonic mostly came out at 0.4 to 0.9 times their measured conductivities, but CuI at 4 times. The force constants were fitted to the forces in 128 randomly displaced supercells, without the long-range forces of Born charges, which need a gap.", "By direction, the solution came to 1.67 W/(m K) along a, 0.93 along b and 1.45 along c.", "The heat capacity is 1.72 MJ/(m³ K). In displacements as large as classical thermal motion's, the cubic forces are 33% of the harmonic ones. The strongest bonds set that figure, which says little of a loosely held atom. Over all the modes, most of which carry little heat, the phonons' widths are on average 4.1% of their frequencies. Four-phonon collisions make 13% of the scattering of those that carry the heat.", "Half of the heat is carried by phonons below 30 cm⁻¹, and nine tenths below 92, in a spectrum that reaches 152. Half is carried by free paths of over 21 nm, in modes that hold 0.78% of the heat capacity. Half is carried by phonons that are faster than 1.6 km/s, and half by those that live longer than 11 ps. These medians follow whichever modes still carry the heat, so more scattering can raise them.", "By frequency, in steps of 20 cm⁻¹ from zero, the shares of the heat are 24, 42, 17, 4, 4 and 5%, with 3% above 120. By branch, counted from the lowest at each wavevector, the first 6 carry 30, 26, 25, 1, 2 and 1%, and the other 24 together 14%.", "These are the 8 modes with the largest shares of the heat on this mesh of 810 wavevectors, each with its number of equivalent wavevectors, its frequency, speed and lifetime, and their joint share: branch 3 at q = (1/9, 0, 0), ×2, 21 cm⁻¹, 3.7 km/s, 55 ps, 4.8%; branch 3 at q = (0, 0, 1/9), ×2, 21 cm⁻¹, 3.5 km/s, 37 ps, 3.1%; branch 2 at q = (1/9, 0, 1/9), ×4, 17 cm⁻¹, 2.1 km/s, 57 ps, 2.8%; branch 2 at q = (1/9, 1/5, 1/9), ×8, 19 cm⁻¹, 1.9 km/s, 36 ps, 2.6%; branch 3 at q = (1/9, 1/5, 1/9), ×8, 34 cm⁻¹, 3.2 km/s, 10 ps, 2.1%; branch 3 at q = (1/9, 1/5, 0), ×4, 28 cm⁻¹, 3.2 km/s, 18 ps, 2.1%; branch 3 at q = (0, 1/5, 1/9), ×4, 27 cm⁻¹, 3.1 km/s, 19 ps, 2.1%; branch 1 at q = (0, 1/5, 0), ×2, 9 cm⁻¹, 1.5 km/s, 130 ps, 2.0%. The modes nearest Γ also stand for the longer waves that the mesh misses, so their shares, and those of the lowest frequencies, depend on the mesh.", "It would be 14% higher without four-phonon scattering, the same with one isotope of each element, and the same by relaxation times, which treat every collision as resisting the flow. Tunnelling between modes gives 11% of it, or 0.15 W/(m K), which is left out of the shares of the heat above. Tunnelling isn't calculated again for any figure in grains, with one isotope or without four-phonon scattering. Our own correction for the longest sound waves, which phono3py's mesh samples poorly, gives 13% of the conductivity. In grains of 100 nm, whose walls scatter every phonon, it is 1.02 W/(m K), or 76% as much.", "At 600 K its phonons are strongly damped. Heat then also shifts their frequencies, which is left out, and can change the value by a third or more.", "A separate calculation of its harmonic spectrum, by frozen waves, found no imaginary mode at its own wavevectors."]}, "run_times": {"this_property": ["Drawing of randomly displaced supercells: 1 s on 4 vCPUs (AMD EPYC).", "r²SCAN single point, 132 runs: from 14 s (30 atoms, 24 k-points) to 2.3 min (50 atoms, 36 k-points) on 16 vCPUs, summing to 1.9 h.", "phono3py and FourPhonon, phonon Boltzmann transport with three-phonon scattering and randomly sampled four-phonon processes, after a fit of force constants to given forces (10 atoms, 810 three-phonon q-points): 2.5 min on 16 vCPUs (AMD EPYC).", "Together these used 32 vCPU-hours."]}}